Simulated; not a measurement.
{"material": "amorphous As₃₀Ge₂₄Te₄₆", "nominal_atomic_percent": {"As": 30.0, "Ge": 24.0, "Te": 46.0}, "how_its_cells_were_made": "A learned potential (a NEP) cooled 6 melts of about 100 atoms (starting temperature 1200 K) at 0.7 K/ps, under 0.3 GPa, and another, PET-MAD, annealed them. VASP, in r²SCAN+rVV10 without spin, then relaxed each glass's atoms and volume at 0 K. The melts were cooled under a load, which was chosen to bring six trial glasses near their measured densities. So fast a quench leaves more disorder than a real glass has, and the composition may really crystallise or unmix.", "cells": 6, "density": {"method": "The volume that VASP's r²SCAN+rVV10 gave after the learned potential's quench.", "known_error": "It was about 4% under the measured density in 32 chalcogenide glasses and films.", "g_per_cm3": 5.19}, "thermal_conductivity": {"method": "Calculated by the harmonic theory of Allen and Feldman, in r²SCAN+rVV10 without spin, by our plane-wave PAW DFT code. That relaxed each cell's atoms again at its volume, to 0.003 eV/Å, and found its force constants by perturbation theory, at 300 eV and Γ. They were interpolated to 4×4×4 wavevectors, with the long-ranged forces of the Born charges. Those forces are left out in cells 1, 3, 5 and 6, and the levels there are smeared by 0.05 eV. A mode's diffusivity sums its couplings to the others by the heat flux, and we gave that sum's delta function a Gaussian's standard deviation of 0.34 to 0.35 meV, which is four spacings of the lower half of the modes. The modes have Bose–Einstein statistics, and the structure is frozen at every temperature. Anharmonicity, the long free paths of sound waves, any electrons' heat and a film's interfaces are left out.", "known_error": "It usually reads low, and it failed its check on changes. For about 35 chalcogenide glasses and films at room temperature, it gave a median of about 0.75 of the measured value, and 0.6 to 1.15 for eight in ten. Most bulk selenides read about 0.7, as did Ge₂Sb₂Te₅, the best-measured film, while one laboratory's films and two Te-rich glasses mostly read high. It followed the changes among bulk Ge–Ga–Se glasses, but among like tellurides it did worse than assuming none. Other temperatures are unchecked, and many such glasses soften or crystallise below 600 K.", "numerical_tests": "In tests on about ten chalcogenide cells, another k-point moved the value at 300 K by up to 4%, and the recommended 500 eV by about 1% at most. Leaving out the Born charges' forces lowered it by 2 to 6%. VASP's force constants, with our own sum, gave 7% more in one cell. Twice the atoms moved GeSe₂'s by −1 ± 3%.", "at_300_k_w_per_m_k": 0.132, "its_standard_error_over_the_cells": 0.002, "by_cell_at_300_k_w_per_m_k": {"1": 0.131, "2": 0.13, "3": 0.139, "4": 0.139, "5": 0.128, "6": 0.126}, "thermal_diffusivity_at_300_k_mm2_per_s": 0.105, "by_temperature_w_per_m_k": {"100 K": 0.123, "150 K": 0.128, "200 K": 0.13, "250 K": 0.131, "300 K": 0.132, "400 K": 0.133, "500 K": 0.133, "600 K": 0.133}, "notes_on_the_results": {"cautions": ["Cell 1: Its response to a field was very uneven, or off by over 10% by the program's estimate, so it was run again without the field.", "Cell 6: Its response to a field was very uneven, or off by over 10% by the program's estimate, so it was run again without the field."]}}, "minimum_thermal_conductivity": {"method": "Cahill and Pohl's formula, for comparison, with the speeds of sound from Voigt's averages of VASP's r²SCAN+rVV10 elastic constants. For those a learned potential proposed how the ions follow a strain.", "known_error": "It reads high. For about 35 chalcogenides, the value at 300 K was a median 1.3 times the measured one, and 1.1 to 2.1 for eight in ten. Such cells' Young's moduli average about 14% under the measured ones, so the speeds are probably a little low.", "longitudinal_and_transverse_speeds_km_per_s": [2.35, 1.28], "at_300_k_w_per_m_k": 0.27, "at_high_temperature_w_per_m_k": 0.27}, "thermodynamics": {"method": "Our harmonic sums over the same r²SCAN+rVV10 modes of our DFT code, at constant volume.", "known_error": "They weren't checked against measurements. They leave out anharmonicity, expansion, the glass transition and the configurational entropy.", "heat_capacity_j_per_g_k": {"100 K": 0.189, "150 K": 0.219, "200 K": 0.232, "250 K": 0.239, "300 K": 0.243, "400 K": 0.247, "500 K": 0.249, "600 K": 0.25}, "vibrational_entropy_at_300_k_j_per_k_and_mole_of_atoms": 44.1, "zero_point_energy_mev_per_atom": 23.1}, "vibrations": {"method": "Our sums over the same harmonic r²SCAN+rVV10 modes and Allen–Feldman diffusivities of our DFT code, with the cells pooled. A participation ratio is 1 where all atoms share a mode's energy equally.", "known_error": "They weren't checked against measurements. In four cells of various glasses, VASP's wavenumbers agreed within about 5 cm⁻¹ (root mean square). So small a cell describes the lowest band poorly, and overstates a localised mode's participation ratio.", "columns": ["per cent of the modes", "their mean diffusivity in mm²/s", "per cent of the conductivity at 300 K", "their mean participation ratio at Γ", "per cent of the infrared intensity at Γ, by the Born charges of cells 2 and 4"], "by_wavenumber_per_cm": {"0 to 20": [2.6, 0.468, 12.3, 0.3, 0.3], "20 to 40": [9.6, 0.275, 26.3, 0.41, 2.6], "40 to 60": [13.0, 0.191, 24.6, 0.43, 4.8], "60 to 80": [13.3, 0.137, 17.9, 0.44, 7.1], "80 to 100": [10.2, 0.09, 9.0, 0.39, 7.5], "100 to 120": [5.3, 0.043, 2.2, 0.24, 6.6], "120 to 140": [4.7, 0.029, 1.3, 0.15, 14.8], "140 to 160": [5.1, 0.02, 0.9, 0.13, 8.1], "160 to 180": [5.5, 0.016, 0.8, 0.09, 9.4], "180 to 200": [8.0, 0.019, 1.4, 0.13, 9.4], "200 to 220": [8.3, 0.02, 1.5, 0.13, 12.0], "220 to 240": [8.2, 0.018, 1.3, 0.13, 9.2], "240 to 260": [4.9, 0.007, 0.3, 0.06, 6.8], "260 to 280": [1.2, 0.001, 0.0, 0.03, 1.4], "280 to 300": [0.1, 0.0, 0.0, 0.02, 0.0]}}, "run_times": ["r²SCAN+rVV10 relaxation, perturbation theory with a field and Allen–Feldman sums in our DFT code, 4 runs (100 atoms): 1,115 to 1,191 s each on 16 vCPUs (AMD EPYC).", "r²SCAN+rVV10 relaxation, perturbation theory and Allen–Feldman sums in our DFT code, 4 runs (100 atoms): 993 to 1,669 s each on 16 vCPUs (AMD EPYC)."]}